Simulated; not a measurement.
{"formula": "NaGa2PaCl8", "space_group": "P2/m", "property": "orbital make-up of the electronic states", "method": {"name": "r²SCAN+rVV10, with Löwdin's projections of the states", "program": "our DFT code", "known_error": "In our tests on 61 crystals, our DFT code and VASP agreed within 0.05 eV on a centre and 1 point on a share nine times in ten, but another choice of orbitals often changes a share by 10 to 60% of itself, and typically moves a centre by 0.1 eV, or by 0.3 for an early metal's d and 0.7 for a metal's p."}, "notes": ["Our DFT code projects the states on free atoms' orbitals, made orthogonal by Löwdin's method, and our own script averages over energy, so counts and shares are approximate.", "A shell's centre is the mean energy of the middle 80% of its filled states, over all its element's atoms, and its marks are the means around their 10% and 90% points. Its count includes its share of the bonds, so a formally empty shell has one too.", "Energies are from the valence-band top, and states are counted down to −12 eV, or −17 for Ga 4s, Ga 4p, Pa 6d and Cl 3p. A shell may have gaps between its marks, so its centre is a mean and needn't be a level. Weight in a distant band can pull a mark far out, and the centre too.", "In reality the 5f states of Pa are much changed by spin–orbit coupling and by correlation, which are left out, so their figures are only a rough guide.", "The shares of the highest filled and the lowest empty state are means over any states that are degenerate with them. Those within 0.3 eV can differ, since a flatter band nearby can outweigh that state.", "The rest of the states lies in shells that aren't named, such as most elements' outer s, or in no orbital, as between the atoms. Most metals' empty p shells aren't projected on, so their neighbours' counts and shares take in part of that weight.", "The d shell of Pa is wide enough to take in part of the neighbours' states, so its weight in the filled states can be too high.", "The remaining notes are on the crystal's structure and ground state.", "Few compounds of Pa have been made, so a missing competing phase is likelier than usual.", "Where empty 5f levels set the gap, that in r²SCAN+rVV10 can be far narrower than a hybrid functional's, and we haven't tested it against measurement.", "With spin–orbit coupling a gap in r²SCAN+rVV10 is usually too narrow, so it needn't be nearer the real one than the gap without."], "values": {"filled_shells": {"Ga 4s": {"electrons_per_atom": 1.9, "centre_eV": -2.65, "lower_mark_eV": -5.2, "upper_mark_eV": -0.1}, "Ga 4p": {"electrons_per_atom": 0.9, "centre_eV": null, "lower_mark_eV": null, "upper_mark_eV": -0.9}, "Pa 6d": {"electrons_per_atom": 2.5, "centre_eV": null, "lower_mark_eV": null, "upper_mark_eV": -3.5}, "Pa 5f": {"electrons_per_atom": 1.6, "centre_eV": -3.05, "lower_mark_eV": -3.6, "upper_mark_eV": -1.3}, "Cl 3p": {"electrons_per_atom": 5.3, "centre_eV": -3.18, "lower_mark_eV": -4.6, "upper_mark_eV": -2.0}}, "shares_within_0.3_eV_of_the_valence_band_top_percent": {"Cl 3p": 44, "Ga 4s": 42, "Ga 4p": 7, "Pa 5f": 4, "Pa 6d": 1, "the rest": 2}, "shares_within_0.3_eV_of_the_conduction_band_bottom_percent": {"Pa 5f": 94, "Cl 3p": 5, "the rest": 1}, "shares_of_the_highest_filled_state_percent": {"Cl 3p": 47, "Ga 4s": 45, "Ga 4p": 5, "Pa 6d": 1, "the rest": 1}, "shares_of_the_lowest_empty_state_percent": {"Pa 5f": 99}}, "structure": {"cell": {"a": 6.458, "b": 8.284, "c": 6.773, "beta": 94.67}, "sites": [["Na", "1a", 0, 0, 0], ["Ga", "2l", 0.5, 0.2242, 0.5], ["Pa", "1b", 0, 0.5, 0], ["Cl", "2m", 0.358, 0, 0.2576], ["Cl", "2n", 0.3492, 0.5, 0.1936], ["Cl", "4o", 0.1207, 0.2751, 0.7719]], "relaxed_in": "r²SCAN+rVV10", "starting_structure": "a calculated one from the Alexandria database"}, "ground_state": {"method": "r²SCAN+rVV10", "program": "our DFT code", "energy_above_hull_meV_per_atom": 137, "magnetic_order": "none"}, "notes_on_the_results": {"notes": ["Part of Ga 4p lies far down, among the s bands, which pull its lower mark down to −15.0 eV, and can pull its centre too, which comes out at −5.23 eV, so neither is given as a value.", "Part of Pa 6d lies far down, among the s bands, which pull its lower mark down to −15.7 eV, and can pull its centre too, which comes out at −6.42 eV, so neither is given as a value."]}, "run_times": {"this_property": ["Our DFT code, r²SCAN+rVV10 single point with density of states (12 atoms, 100 k-points, 504-point k-mesh for the density of states): 46 s on 16 vCPUs (Intel Xeon)."]}}